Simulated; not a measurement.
{"formula": "Cs2CeI4Br2", "space_group": "C2/m", "property": "effective masses", "method": {"name": "r²SCAN+rVV10 without spin–orbit coupling or phonons, as the bare bands' conductivity masses, averaged over each edge's carriers at 300 K", "program": "The DFT code and BoltzTraP2 26.3.1"}, "notes": ["A carrier's mass is the harmonic mean over directions.", "The distance to the next band is the least at one k-point, among the states within 0.1 eV of the edge.", "A density-of-states mass gives the effective density of states at 300 K, and can lie under the conductivity mass where a band isn't parabolic.", "Spin–orbit coupling on its heavy atoms can change the masses markedly.", "Values are capped at 50 mₑ. A heavier mass is only rough, and the interpolation's noise can make it far too light.", "Coordinates of k are in the reciprocal axes of the conventional cell.", "The remaining notes are on the crystal's structure and ground state.", "r²SCAN leaves the 4f electron of trivalent Ce at the Fermi level, which can make an insulator a metal. A partly filled 4f shell has several states in r²SCAN, and a calculation can end in one that is up to 0.1 eV per atom above the lowest.", "With spin–orbit coupling a gap in r²SCAN+rVV10 is usually too narrow, so it needn't be nearer the real one than the gap without."], "caution": "Some of these results are doubtful; see the notes after them.", "values": {"electron_mass_mₑ": "over 50", "electron_masses_by_direction_mₑ": {"along b": "over 50", "at 4° from [10−1]": "over 50", "at 23° from the normal to the ab plane": "over 50"}, "electron_density_of_states_mass_mₑ": 34, "effective_density_of_conduction_states_at_300_K_per_cm3": 4.9e+21, "conduction_bottom_at": "Γ", "distance_to_the_next_conduction_band_eV": 0.16, "hole_mass_mₑ": 1.1, "hole_masses_by_direction_mₑ": {"along b": 0.64, "along c": 0.87, "normal to the bc plane": 32}, "hole_density_of_states_mass_mₑ": 2.0, "effective_density_of_valence_states_at_300_K_per_cm3": 7e+19, "valence_top_at": "Γ", "distance_to_the_next_valence_band_eV": 0.19}, "structure": {"cell": {"a": 13.933, "b": 8.29, "c": 8.487, "beta": 127.98}, "sites": [["Cs", "4i", 0.2485, 0, 0.7732], ["Ce", "2a", 0, 0, 0], ["I", "8j", 0.0229, 0.2552, 0.2756], ["Br", "4i", 0.2492, 0, 0.2106]], "relaxed_in": "r²SCAN+rVV10", "starting_structure": "a calculated one, made by putting other elements into a structure from the Materials Project or the Crystallography Open Database and relaxing it with the learned potential PET-OMat"}, "ground_state": {"method": "r²SCAN+rVV10", "program": "dft", "energy_above_hull_meV_per_atom": 7, "magnetic_order": "none"}, "notes_on_the_results": {"notes": ["Electrons, whose edge lies at Γ: 15000 mₑ along b, 27000 at 4° from [10−1] and 41000 at 23° from the normal to the ab plane, with a harmonic mean of 24000. Their density-of-states mass, with all bands and valleys, is 33.7 mₑ. At the edge's own wavevector, the next band lies 0.20 eV higher. Among the states within 0.1 eV of the edge, that vertical distance falls to about 0.16 eV.", "HSE06 puts the conduction bottom at zone-boundary point k = (0.5, 0.5, 0), so the electrons' masses may differ from these.", "With spin–orbit coupling the conduction bottom is at the zone-boundary point k = (1, 0, 0), so the electrons' masses may differ from these.", "The gap of these bands, 0.93 eV, is well under HSE06's with spin–orbit coupling, 1.60, so their edges may be other states than the real ones, or have other shapes.", "The conduction band may be cerium's 4f, which r²SCAN misplaces.", "A check of the slopes at some points suggests that the interpolation makes the electrons about 7% too light.", "The remaining notes are on the crystal's structure and ground state.", "At its size, the gap in r²SCAN+rVV10 is typically 20 to 40% too narrow, by our tests, and can be under half the real one.", "Its Ce comes out tetravalent, with no moment, which is doubtful in a compound without N, O, F or Cl: in our tests Ce was trivalent in all 30 such compounds that had a gap and a measured structure, though most of their formulas ask for that. So the real crystal, if it exists, may have moments on Ce, and then a narrower gap or none, whatever the method's usual error."], "on_the_method": {"known_error": "We have no test on bands as narrow as its electrons', whose masses depend strongly on the functional, and whose real carriers often hop as small polarons."}}, "run_times": {"this_property": ["r²SCAN+rVV10 single point with band energies, 5 runs (9 atoms, 4×4×4 k-mesh): from 13 s (bands at 39 k-points) to 40 s (bands at 320 k-points) on 16 vCPUs (Intel Xeon), summing to 2.2 min.", "r²SCAN+rVV10 single point with band energies (9 atoms, 4×4×4 k-mesh, bands at 1 k-point): 25 s on 4 vCPUs (Intel Xeon).", "BoltzTraP2, band interpolation and Boltzmann transport (9 atoms, 12 bands, 520 irreducible k-points): 7 s on 4 vCPUs (AMD EPYC).", "Together these used 38 vCPU-minutes."]}}